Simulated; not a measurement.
{"formula": "La4GeBiN", "space_group": "Cmcm", "property": "relaxed structure and formation energy", "method": {"name": "r²SCAN+rVV10", "program": "dft", "known_error": "On compounds with a large volume per atom in our tests, it missed measured formation enthalpies by 0.06 eV per atom and volumes by 1.7% on average. Its competing phases and elements may have used any of our builds. Put on one zero, their energies agreed within 0.13 meV per atom in nine of ten, but about one magnetic run in fifty ended in another state."}, "notes": ["The values with spin–orbit coupling rest on a further run, with no atom moved and the spins started along c. All the others leave it out.", "The hull is built from a list of measured and predicted phases of these elements, in the same method. Most of those were relaxed by a learned potential and then loosely by DFT, which in a few left the potential's cell as it was.", "Without spin–orbit coupling, which lowers free atoms of Tl, Pb, Bi and Po, the cohesive energy is too high.", "The states at the Fermi level are averaged over about 0.1 eV.", "A label such as La1 counts that element's sites, in the structure's order.", "Our list of phases has no other structure of this formula, so none was compared.", "r²SCAN+rVV10 can give a metal moments that are too large, or that the real one lacks, and can choose the wrong order."], "structure": {"cell": {"a": 6.813, "b": 17.512, "c": 6.806}, "sites": [["La", "4c", 0, 0.065, 0.25], ["La", "4c", 0, 0.416, 0.25], ["La", "8d", 0.25, 0.25, 0], ["Ge", "4c", 0, 0.8857, 0.25], ["Bi", "4c", 0, 0.6082, 0.25], ["N", "4c", 0, 0.2798, 0.25]], "relaxed_in": "r²SCAN+rVV10", "before_relaxation": {"source": "a calculated one from the Alexandria database", "space_group": "Cmcm", "cell": {"a": 6.85, "b": 17.58, "c": 6.849}, "sites": [["La", "4c", 0, 0.0639, 0.25], ["La", "4c", 0, 0.4148, 0.25], ["La", "8d", 0.25, 0.25, 0], ["Ge", "4c", 0, 0.8856, 0.25], ["Bi", "4c", 0, 0.6076, 0.25], ["N", "4c", 0, 0.2803, 0.25]]}}, "values": {"formation_energy_eV_per_atom": -1.114, "energy_above_hull_meV_per_atom": 81, "cohesive_energy_eV_per_atom": 5.16, "band_gap_eV": 0.0, "states_at_fermi_level_per_eV_per_atom": 0.51, "unenhanced_sommerfeld_coefficient_mJ_per_K2_per_mol_of_atoms": 1.21, "density_g_per_cm3": 6.96, "volume_Å3_per_atom": 29.0, "magnetic_order": "ferromagnetic", "kind_of_order_is_decided_in_this_method": true, "net_moment_μB_per_formula_unit": 1.31, "formation_energy_with_spin_orbit_eV_per_atom": -1.108, "band_gap_with_spin_orbit_eV": 0.0, "states_at_fermi_level_with_spin_orbit_per_eV_per_atom": 0.51, "dimensions_of_bonding": 3, "is_polar": false, "nearest_neighbours_Å": {"La–N": 2.38, "La–Ge": 3.14, "La–Bi": 3.37}, "neighbours": {"La1": "3 Ge (1 at 3.14 and 2 at 3.51 Å), 2 Bi at 3.49 Å and 6 La (4 at 4.04 and 2 at 4.09 Å)", "La2": "1 N at 2.38 Å, 3 Bi (1 at 3.37 and 2 at 3.43 Å), 2 Ge at 3.45 Å and 4 La at 3.77 Å", "La3": "2 N at 2.46 Å (180° apart), 2 Ge at 3.38 Å, 8 La at 3.40 to 4.04 Å and 2 Bi at 3.46 Å", "Ge": "9 La at 3.14 to 3.51 Å", "Bi": "9 La at 3.37 to 3.49 Å", "N": "5 La (1 at 2.38 and 4 at 2.46 Å) [NLa₅ square pyramid]"}, "lowest_mixture_of_other_formulas": [{"formula": "La2BiN", "space_group": "P4/nmm", "share_of_atoms": 0.571, "formation_energy_eV_per_atom": -1.521, "structure_is_from": "the Materials Project"}, {"formula": "La4Ge3", "space_group": "I-43d", "share_of_atoms": 0.333, "formation_energy_eV_per_atom": -0.979, "structure_is_by_analogy": true}, {"formula": "La", "share_of_atoms": 0.095}], "energy_above_that_mixture_meV_per_atom": 81}, "notes_on_the_results": {"notes": ["DFT reaches this structure both by itself and after a learned potential has taken the relaxation's first steps. No distortion of lower symmetry was looked for, except any that an order of spins or orbitals brings, so the crystal may be unstable against one.", "The formation energy is relative to double hcp La, diamond Ge, rhombohedral Bi and N₂ molecules."]}, "run_times": {"relaxation_and_ground_state": ["The learned potential PET-MAD, first guess at the structure, which DFT may not use (14 atoms): 11 s on 4 vCPUs (Intel Xeon).", "r²SCAN+rVV10 single point, 3 runs (14 atoms): from 30 s (90 k-points, light settings) to 55 s (36 k-points, spin-polarised) on 4 vCPUs (Intel Xeon), summing to 2.0 min.", "r²SCAN+rVV10 single point, 15 runs (spin-polarised): from 8 s (14 atoms, 90 k-points, light settings) to 1.9 min (56 atoms, 36 k-points, light settings) on 16 vCPUs, summing to 10 min.", "r²SCAN+rVV10 relaxation, 3 runs (spin-polarised): from 27 s (14 atoms, 36 k-points, 4 steps) to 1.8 min (28 atoms, 48 k-points, 6 steps) on 16 vCPUs (Intel Xeon), summing to 3.7 min.", "r²SCAN+rVV10 single point with band energies (14 atoms, 200 k-points, bands at 102 k-points, spin-polarised): 55 s on 16 vCPUs (AMD EPYC).", "r²SCAN+rVV10 single point with density of states (14 atoms, 75 k-points, 600-point k-mesh for the density of states, spin-polarised): 23 s on 16 vCPUs (AMD EPYC).", "r²SCAN+rVV10+SOC single point with density of states (14 atoms, 75 k-points, 600-point k-mesh for the density of states): 2.1 min on 16 vCPUs (AMD EPYC).", "Together these used 4.8 vCPU-hours."]}}